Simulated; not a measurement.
{"property": "formation energy and charge levels of a defect in a 2D semiconductor or insulator", "host": "monolayer MoS₂ (2H)", "formula": "MoS2", "defect": "N on a site of Mo", "symbol": "N_Mo", "series": ["Atoms on a site of Mo, in monolayer MoS₂, with what is put in changing", "Monolayers with N on the site of a cation, with the host changing"], "method": "Plane-wave PAW DFT in our DFT code, on a free-standing monolayer that repeats only in its plane, with no symmetry and no vibrations. r²SCAN+rVV10 made 95 rough relaxations in a cell of 48 sites at one k-point, from different sites, remade bonds, random moves and net spins, and from the lowest neutral shapes among 120 relaxations in a learned potential. The search had no starts from the learned potential PET-MAD. In 3,051 other cases its starts gave a neutral form over 0.1 eV (4% of a typical gap) below the other first starts' in 1.0%, and such a form of another defect in 2.4%. That test covered only neutral states. r²SCAN+rVV10 relaxed the lowest few at each charge in the main cell of 108 sites at Γ, and HSE06, which has no dispersion here, relaxed the lowest few of those, and each charge's shape at the next. r²SCAN+rVV10 also tried HSE06's lowest. rev-vdW-DF2 relaxed only r²SCAN+rVV10's lowest, or failing that HSE06's. Each of these three functionals has its own lattice, which is held. Forces were brought under 0.025 eV/Å. The charges from −2 to +2 were tried. The screened hybrid is a single point on HSE06's structure. It is r²SCAN with a share of exact exchange that follows the sheet's calculated screening, from 6% at short range to 100% at long range. Spin–orbit coupling is only in the values that name it, which are single points with any moment along the normal. Each listed charge's lowest state in the main cell was tested by our DFT code's search for lower electronic states. A charged cell is corrected to a lone defect by our own form of the dielectric-slab correction (after Komsa and others, Phys. Rev. X 4, 031044), with r²SCAN+rVV10's static polarisabilities and the far atoms' potentials.", "lab_check_and_known_error": "This kind missed its lab check for levels, sites and ionisation energies, and passed it for the type of doping. The levels were measured by tunnelling in Mo and W dichalcogenides on substrates, while these sheets are free, and are themselves uncertain by 0.1 to 0.35 eV. With spin–orbit shifts added, HSE06's one-electron levels missed 21 measured depths by 0.30 eV on average (14% of the gap, against a mark of 10%), mostly by being shallower, and ordered 87% of clearly different pairs rightly. Its charge transition levels missed 12 by 0.29 eV (15%), the screened hybrid's by 0.27 (14%), and both ordered only 55% rightly. HSE06 had the measured type of doping in 24 of 26 cases, and the site, shape or spin in 10 of 14, some of them measured on thicker crystals, and two hosts' ionisation energies missed by 3% on average. Before doubtful measurements were set aside those were 25 of 29, 10 of 15 and, for three hosts, 6%. No formation energy was checked against a measurement. In r²SCAN+rVV10, and mostly in Mo and W dichalcogenides, a cell about twice as large moved formation energies and levels by 0.02 eV on average (under 1% of the mean energy or gap), though a shallow carrier's can move by 0.2. In that functional VASP repeated 49 formation energies to 0.02 eV on average (0.7% of their mean size), and 99 levels to under 0.01 eV (0.3% of the gap). In 59 cases from across this kind, a search with three times the starts found an HSE06 state that was over 0.1 eV lower (4% of a typical gap) at 10 of 195 charges, by up to 0.85 eV, though at none in a Mo or W dichalcogenide.", "definitions": "A defect counts as named while its guests stay near their sites and no other atom leaves its own by most of a bond. Other defects of the same atoms, such as swaps, weren't searched in full. Charge transition levels are thermodynamic, between the lowest shapes and spins found at each charge, and include the weakly screened energy of charging a sheet in vacuum. Of the band gaps, only the screened hybrid's and G₀W₀'s have that energy too, so a level just beyond another method's edge (a negative depth) can be inside a free sheet's gap. The screened hybrid's depths can be a few tenths of an eV too large, as its gap is mostly wider than G₀W₀'s and lacks spin–orbit coupling. A substrate or a dielectric would narrow the gap, and make donors and acceptors shallower. A carrier spreads over the cell if its mean weight on the outer half of the atoms is over 60% of that on all. A charge that is only such a carrier isn't counted, and a method that doesn't hold a charge has no value for its levels. A defect that is positive at mid-gap acts as a donor, and one that is negative as an acceptor, while a neutral one may still be a deep trap. There two charges are given where a level lies within 0.1 eV, and a neutral defect's spread carrier counts as given up. The screening length is 2π times the in-plane polarisability. One-electron levels are Kohn–Sham eigenvalues above that method's valence band, aligned by the far atoms with no charge correction. They're among the ten bands on either side of the last filled one, less those that spread over the cell. Without spin or spin–orbit coupling each holds two electrons. HSE06's solid reservoirs have r²SCAN+rVV10's cells, which are scaled to its own minimum unless they hold layers, chains or molecules. In a limit that is rich in one of the host's elements, the monolayer sets the other's, and no further compound is considered. A method in which the monolayer is unstable against its elements has no such limits. Heights count from the bent sheet, and nearest atoms are in Å from the defect's middle, with z along the normal. Moments are Hirshfeld's. A small v is a vacancy.", "notes": ["N_Mo(+1) has opposed moments in HSE06, which favours them, so it may be a broken-symmetry stand-in for the true spin state. Its largest moment is 0.3 μB there, and 0.3 in r²SCAN+rVV10.", "N_Mo(0) has another spin within 0.05 eV in HSE06, so its spin is undecided.", "N_Mo(0) has opposed moments in HSE06, which favours them, so it may be a broken-symmetry stand-in for the true spin state. Its largest moment is 0.4 μB there, and 0.3 in r²SCAN+rVV10.", "N_Mo(-1) is counted, in r²SCAN+rVV10 and the runs that start from it, with a net spin of 0 μB and another shape. There: One N lies 1.21 Å sideways from a site of Mo, with 2 S at 1.75 Å and 2 Mo at 2.13 and 2.55 Å. From it, that site's other neighbours are 4 S at 2.74 (×2) and 3.44 (×2) Å. Around a taken site of Mo, S–S has closed from 3.11 to 2.73 Å.", "N_Mo(-1) has another spin within 0.05 eV in HSE06, so its spin is undecided.", "In r²SCAN+rVV10 the level to the charge +2 lies well inside the valence band, and isn't listed.", "In the screened hybrid the charge -2 is stable over less than 0.15 eV, which is within the method's error."], "host_values": {"lattice_constants_Å": {"HSE06": [3.15], "r²SCAN+rVV10": [3.172], "rev-vdW-DF2": [3.17]}, "bonds_in_HSE06_Å": {"Mo–S": [2.39]}, "band_gap_eV": {"HSE06": 2.22, "screened hybrid": 2.75, "r²SCAN+rVV10": 1.77, "rev-vdW-DF2": 1.73, "r²SCAN+rVV10 with spin–orbit coupling": 1.73, "G₀W₀ from r²SCAN, on HSE06's structure": 2.49}, "valence_band_from_the_vacuum_eV": {"HSE06": -6.38, "screened hybrid": -6.66, "r²SCAN+rVV10": -6.16, "rev-vdW-DF2": -6.16, "r²SCAN+rVV10 with spin–orbit coupling": -6.12}, "static_screening_length_in_r²SCAN+rVV10_Å": 42.2, "formation_energy_eV_per_formula_unit": {"HSE06": -2.92, "r²SCAN+rVV10": -2.78, "rev-vdW-DF2": -2.68}}, "formation_energy_when_neutral_eV": {"from N₂ gas and bcc Mo": {"HSE06": 8.83, "r²SCAN+rVV10": 8.23, "rev-vdW-DF2": 7.78}, "on the two limits": "They are lower bounds, since a guest's own compounds with the host's elements may form first, which can raise them by several eV.", "Mo-rich, with N from N₂ gas": {"HSE06": 8.83, "r²SCAN+rVV10": 8.23, "rev-vdW-DF2": 7.78}, "S-rich, with N from N₂ gas": {"HSE06": 5.9, "r²SCAN+rVV10": 5.45, "rev-vdW-DF2": 5.1}}, "charge_with_the_Fermi_level_at_mid_gap": {"HSE06": "0", "screened hybrid": "0", "r²SCAN+rVV10": "0 or -1", "rev-vdW-DF2": "0"}, "charges_stable_within_the_gap": {"HSE06": [1, 0, -1], "screened hybrid": [1, 0, -1, -2]}, "charge_transition_levels": [{"transition": "(+1/0)", "from_the_vacuum_eV": {"HSE06": -6.13, "screened hybrid": -6.09, "r²SCAN+rVV10": -6.06, "rev-vdW-DF2": -6.04, "r²SCAN+rVV10 with spin–orbit coupling": -6.06}, "above_the_valence_band_eV": {"HSE06": 0.25, "screened hybrid": 0.57, "r²SCAN+rVV10": 0.1, "rev-vdW-DF2": 0.12, "r²SCAN+rVV10 with spin–orbit coupling": 0.07}, "below_the_conduction_band_eV": {"HSE06": 1.97, "screened hybrid": 2.18, "r²SCAN+rVV10": 1.67, "rev-vdW-DF2": 1.6, "r²SCAN+rVV10 with spin–orbit coupling": 1.66}}, {"transition": "(0/-1)", "caution": "Some of these results are doubtful; see the notes after them.", "from_the_vacuum_eV": {"HSE06": -5.07, "screened hybrid": -5.1, "r²SCAN+rVV10": -5.24, "rev-vdW-DF2": -5.19, "r²SCAN+rVV10 with spin–orbit coupling": -5.24}, "above_the_valence_band_eV": {"HSE06": 1.31, "screened hybrid": 1.55, "r²SCAN+rVV10": 0.92, "rev-vdW-DF2": 0.97, "r²SCAN+rVV10 with spin–orbit coupling": 0.88}, "below_the_conduction_band_eV": {"HSE06": 0.92, "screened hybrid": 1.2, "r²SCAN+rVV10": 0.85, "rev-vdW-DF2": 0.76, "r²SCAN+rVV10 with spin–orbit coupling": 0.84}, "notes_on_the_results": {"caution": ["At the charge -1, r²SCAN+rVV10 has another shape or spin than HSE06, and rev-vdW-DF2 starts from that."]}}, {"transition": "(-1/-2)", "caution": "Some of these results are doubtful; see the notes after them.", "from_the_vacuum_eV": {"HSE06": -4.03, "screened hybrid": -4.02, "r²SCAN+rVV10": -3.93, "rev-vdW-DF2": -3.99, "r²SCAN+rVV10 with spin–orbit coupling": -3.93}, "above_the_valence_band_eV": {"HSE06": 2.35, "screened hybrid": 2.64, "r²SCAN+rVV10": 2.23, "rev-vdW-DF2": 2.17, "r²SCAN+rVV10 with spin–orbit coupling": 2.19}, "below_the_conduction_band_eV": {"HSE06": -0.12, "screened hybrid": 0.11, "r²SCAN+rVV10": -0.46, "rev-vdW-DF2": -0.45, "r²SCAN+rVV10 with spin–orbit coupling": -0.47}, "notes_on_the_results": {"caution": ["At the charge -1, r²SCAN+rVV10 has another shape or spin than HSE06, and rev-vdW-DF2 starts from that."]}}], "agreement_of_the_methods": "HSE06, r²SCAN+rVV10 and rev-vdW-DF2 agree on the sign of the formation energy from the elements, and span 1.05 eV, or 12% of the largest. HSE06, screened hybrid, r²SCAN+rVV10 and rev-vdW-DF2 agree on its charge at mid-gap, though a level lies close to there. From the vacuum, the 4 functionals' (+1/0) levels span 0.09 eV, or 4% of HSE06's gap. From the vacuum, the 4 functionals' (0/-1) levels span 0.17 eV, or 8% of HSE06's gap. From the vacuum, the 4 functionals' (-1/-2) levels span 0.10 eV, or 5% of HSE06's gap.", "states": [{"charge": 1, "method": "HSE06", "net_spin_μB": 0, "structure": "One N lies 1.08 Å along the normal from a site of Mo, with 3 S at 1.76 Å. From it, that site's other neighbours are 3 S at 3.08, 3.10 and 3.15 Å.", "largest_moments_μB": ["Mo -0.35", "Mo -0.34", "S -0.33", "S 0.31", "Mo 0.31", "Mo 0.30", "S 0.26"], "Bader_charges_e": ["N -1.08"], "one_electron_levels_in_the_gap_eV": {"HSE06": ["0.06: up, filled, 56% on Mo, 43% on S", "0.87: up, empty, 61% on Mo, 38% on S", "1.14: up, empty, 54% on S, 44% on Mo", "0.05: down, filled, 59% on Mo, 40% on S", "0.99: down, empty, 60% on S, 40% on Mo", "1.02: down, empty, 49% on Mo, 49% on S"], "r²SCAN+rVV10 with spin–orbit coupling": ["0.06 (×2): filled", "0.47: empty", "0.50: empty", "0.55: empty", "0.59: empty"]}, "charge_correction_eV": 0.74, "nearest_atoms": ["N 0.00 0.01 -1.09", "S -1.46 -0.84 -1.58", "S 1.46 -0.85 -1.59", "S 0.00 1.70 -1.58", "S 1.48 -0.88 1.46", "S -1.49 -0.89 1.48", "S 0.00 1.81 1.50", "Mo 3.13 -0.02 0.03", "Mo -3.13 -0.02 0.03", "Mo 1.56 -2.74 0.01", "Mo -1.56 -2.74 0.01", "Mo -1.57 2.74 0.03", "Mo 1.57 2.74 0.02", "S 3.14 1.82 -1.51", "S -3.14 1.81 -1.50", "S 0.00 -3.66 -1.53"], "next_states_found": [{"higher_by_eV": {"HSE06": 0.08}, "net_spin_μB": 2, "structure": "One N lies 1.09 Å along the normal from a site of Mo, with 3 S at 1.76 Å. From it, that site's other neighbours are 3 S at 3.09, 3.12 and 3.17 Å."}, {"higher_by_eV": {"HSE06": 0.2}, "net_spin_μB": 0, "structure": "One N lies 1.13 Å along the normal from a site of Mo, with 3 S at 1.76 Å. From it, that site's other neighbours are 3 S at 3.10 Å."}]}, {"charge": 0, "method": "HSE06", "net_spin_μB": 1, "structure": "One N lies 1.05 Å along the normal from a site of Mo, with 3 S at 1.75 Å. From it, that site's other neighbours are 3 S at 3.06 and 3.11 (×2) Å.", "largest_moments_μB": ["S -0.41", "S 0.40", "S 0.39", "Mo 0.26", "Mo 0.25", "Mo -0.22", "Mo 0.21"], "Bader_charges_e": ["N -1.09"], "one_electron_levels_in_the_gap_eV": {"HSE06": ["0.09: up, filled, 57% on Mo, 41% on S", "0.36: up, filled, 61% on Mo, 38% on S", "1.27: up, empty, 61% on S, 38% on Mo", "0.27: down, filled, 59% on Mo, 40% on S", "1.24: down, empty, 52% on S, 46% on Mo", "1.27: down, empty, 60% on S, 39% on Mo"], "r²SCAN+rVV10 with spin–orbit coupling": ["0.13: filled", "0.27: filled", "0.37: filled", "0.74 (×2): empty", "0.79: empty"]}, "nearest_atoms": ["N 0.00 0.00 -1.06", "S -1.45 -0.85 -1.55", "S 0.01 1.68 -1.56", "S 1.46 -0.84 -1.56", "S 1.51 -0.87 1.46", "S 0.01 1.77 1.50", "S -1.54 -0.89 1.50", "Mo 1.57 -2.73 0.02", "Mo 3.15 0.01 0.01", "Mo -1.56 2.72 0.04", "Mo -3.14 0.00 0.04", "Mo 1.60 2.72 0.02", "Mo -1.56 -2.74 0.02", "S -3.14 1.81 -1.51", "S 0.00 -3.65 -1.53", "S 3.17 1.82 -1.53"], "next_states_found": [{"higher_by_eV": {"HSE06": 0.02}, "net_spin_μB": 3, "structure": "One N lies 1.05 Å along the normal from a site of Mo, with 3 S at 1.75 Å. From it, that site's other neighbours are 3 S at 3.11 Å."}, {"higher_by_eV": {"HSE06": 0.22}, "net_spin_μB": 1, "structure": "One N lies 1.23 Å sideways from a site of Mo, with 2 S at 1.72 Å and 2 Mo at 2.10 and 2.52 Å. From it, that site's other neighbours are 4 S at 2.75 (×2) and 3.49 (×2) Å."}]}, {"charge": -1, "method": "HSE06", "net_spin_μB": 2, "structure": "One N lies 1.08 Å along the normal from a site of Mo, with 3 S at 1.74 Å. From it, that site's other neighbours are 3 S at 3.11 Å.", "largest_moments_μB": ["S 0.36", "S 0.36", "S 0.35", "Mo 0.10", "Mo 0.10", "Mo 0.10", "Mo 0.10"], "Bader_charges_e": ["N -1.12"], "one_electron_levels_in_the_gap_eV": {"HSE06": ["0.02: up, filled, 48% on Mo, 41% on S, 10% on N", "0.23: up, filled, 53% on Mo, 44% on S", "0.57 (×2): up, filled, 52% on Mo, 48% on S", "0.05: down, filled, 48% on Mo, 41% on S, 11% on N", "0.72: down, filled, 53% on S, 44% on Mo", "1.51 (×2): down, empty, 60% on S, 39% on Mo"], "r²SCAN+rVV10 with spin–orbit coupling": ["0.08 (×2): filled", "0.38 (×2): filled", "0.43 (×2): filled", "1.23 (×2): empty"]}, "charge_correction_eV": 0.77, "nearest_atoms": ["N 0.00 0.00 -1.09", "S 0.00 1.68 -1.56", "S 1.45 -0.84 -1.56", "S -1.45 -0.84 -1.56", "S 0.00 1.73 1.50", "S 1.50 -0.87 1.50", "S -1.50 -0.87 1.50", "Mo -1.58 2.71 0.01", "Mo 1.55 -2.73 0.01", "Mo 3.14 0.02 0.01", "Mo -3.14 0.02 0.01", "Mo 1.59 2.71 0.01", "Mo -1.55 -2.73 0.01", "S 3.16 1.82 -1.54", "S -3.16 1.82 -1.54", "S 0.00 -3.65 -1.54"], "next_states_found": [{"higher_by_eV": {"HSE06": 0.02}, "net_spin_μB": 0, "structure": "One N lies 1.22 Å sideways from a site of Mo, with 2 S at 1.73 Å and 2 Mo at 2.10 and 2.51 Å. From it, that site's other neighbours are 4 S at 2.75 (×2) and 3.45 (×2) Å. Around a taken site of Mo, S–S has closed from 3.09 to 2.69 Å."}, {"higher_by_eV": {"HSE06": 0.03}, "net_spin_μB": 0, "structure": "One N lies 1.07 Å along the normal from a site of Mo, with 3 S at 1.74 Å. From it, that site's other neighbours are 3 S at 3.11 Å. Its moments are opposed (a broken-symmetry state), so this isn't a true gap between multiplets."}]}, {"charge": -2, "method": "HSE06", "net_spin_μB": 1, "structure": "One N lies 1.05 Å along the normal from a site of Mo, with 3 S at 1.74 Å. From it, that site's other neighbours are 3 S at 3.06, 3.09 and 3.21 Å.", "largest_moments_μB": ["S 0.25", "Mo 0.24", "Mo 0.24", "S 0.22", "Mo -0.09"], "Bader_charges_e": ["N -1.10"], "one_electron_levels_in_the_gap_eV": {"HSE06": ["0.12: up, filled, 45% on Mo, 41% on S, 14% on N", "0.53: up, filled, 50% on Mo, 48% on S", "0.88: up, filled, 51% on S, 48% on Mo", "1.01: up, filled, 57% on S, 42% on Mo", "0.05: down, filled, 56% on Mo, 42% on S", "0.13: down, filled, 45% on Mo, 41% on S, 14% on N", "0.86: down, filled, 55% on S, 42% on Mo", "1.03: down, filled, 57% on S, 42% on Mo", "1.72: down, empty, 57% on S, 42% on Mo"], "r²SCAN+rVV10 with spin–orbit coupling": ["0.03 (×2): filled", "0.14 (×2): filled", "0.54: filled", "0.74: filled", "0.85: filled", "0.94 (×2): filled", "1.25: empty"]}, "charge_correction_eV": 3.09, "nearest_atoms": ["N 0.00 0.00 -1.04", "S 0.01 1.67 -1.53", "S 1.46 -0.83 -1.53", "S -1.46 -0.84 -1.50", "S 0.02 1.73 1.49", "S 1.53 -0.86 1.50", "S -1.62 -0.93 1.58", "Mo -1.55 2.73 0.04", "Mo 1.60 -2.70 0.05", "Mo 1.61 2.71 0.00", "Mo 3.16 0.05 0.00", "Mo -1.59 -2.72 0.05", "Mo -3.16 0.00 0.04", "S 0.00 -3.60 -1.50", "S -3.13 1.82 -1.51"], "next_states_found": [{"higher_by_eV": {"HSE06": 0.21}, "net_spin_μB": 1, "structure": "One N lies 1.21 Å sideways from a site of Mo, with 2 S at 1.72 Å and 2 Mo at 2.09 and 2.53 Å. From it, that site's other neighbours are 4 S at 2.75 (×2) and 3.41 (×2) Å. Around a taken site of Mo, S–S has closed from 3.09 to 2.70 Å."}]}], "lowest_neutral_shapes_of_the_search": [{"method": "r²SCAN+rVV10, roughly, in the small cell", "above_the_lowest_eV": 0.0, "net_spin_μB": 1, "structure": "One N lies 1.07 Å along the normal from a site of Mo, with 3 S at 1.78 Å. From it, that site's other neighbours are 3 S at 3.08, 3.10 and 3.17 Å."}, {"method": "r²SCAN+rVV10, roughly, in the small cell", "above_the_lowest_eV": 0.07, "net_spin_μB": 1, "structure": "One N lies 1.21 Å sideways from a site of Mo, with 2 S at 1.75 Å and 2 Mo at 2.13 and 2.52 Å. From it, that site's other neighbours are 4 S at 2.75 (×2) and 3.46 (×2) Å."}, {"method": "r²SCAN+rVV10, roughly, in the small cell", "above_the_lowest_eV": 0.17, "net_spin_μB": 1, "structure": "One N lies 0.62 Å along the normal and 0.89 Å sideways from a site of Mo, with 2 S at 1.73 Å and 2 Mo at 2.54 Å. From it, that site's other neighbours are 4 S at 2.75 (×2), 3.00 and 3.53 Å."}, {"method": "r²SCAN+rVV10, roughly, in the small cell", "above_the_lowest_eV": 1.14, "net_spin_μB": 1, "structure": "One S lies 0.97 Å inwards and 0.42 Å sideways from a site of S, with 1 N at 1.62 Å, 1 S at 2.15 Å and 2 Mo at 2.31 Å. One N lies 1.28 Å along the normal and 0.05 Å sideways from a site of Mo, with 3 S at 1.62 and 1.77 (×2) Å. From it, that site's other neighbours are 3 S at 3.28 (×2) and 3.37 Å. Those two sites are 2.40 Å apart."}], "run_times": ["r²SCAN+rVV10 single point in our DFT code (48 atoms): 16 s on 4 vCPUs (AMD EPYC).", "r²SCAN+rVV10 rough relaxations of the search, up to eight in turn, in our DFT code, 19 runs (48 atoms): 57 to 1,675 s each on 4 vCPUs (AMD EPYC 9755).", "relaxations with a learned potential, and not DFT (48 atoms): 9 s on one shared H100.", "r²SCAN+rVV10 single point in our DFT code, 6 runs (108 atoms): 28 to 215 s each on 16 vCPUs (AMD EPYC, AMD EPYC 9755).", "r²SCAN+rVV10 relaxation in our DFT code, 19 runs (108 atoms): 92 to 289 s each on 16 vCPUs (AMD EPYC 9755, Intel Xeon 6975P-C).", "HSE06 single point in our DFT code (108 atoms): 13 s on one H200.", "HSE06 relaxation in our DFT code, 14 runs (108 atoms): 13 to 47 s each on one H100.", "HSE06 search for a lower electronic state in our DFT code, 5 runs (108 atoms): 43 to 52 s each on one H100.", "r²SCAN+rVV10 search for a lower electronic state in our DFT code, 7 runs (108 atoms): 325 to 3,101 s each on 16 vCPUs (AMD EPYC 9755, Intel Xeon 6975P-C, Intel Xeon Platinum 8488C).", "screened hybrid single point in our DFT code (108 atoms): 24 s on one H200.", "screened hybrid single point with a search for a lower electronic state in our DFT code, 4 runs (108 atoms): 91 to 126 s each on one H100.", "rev-vdW-DF2 single point in our DFT code (108 atoms): 30 s on 16 vCPUs (AMD EPYC).", "rev-vdW-DF2 relaxation with a search for a lower electronic state in our DFT code, 4 runs (108 atoms): 108 to 406 s each on 16 vCPUs (AMD EPYC 9755).", "r²SCAN+rVV10 spin–orbit single point in our DFT code (108 atoms): 11 s on one H200.", "r²SCAN+rVV10 spin–orbit single point with a search for a lower electronic state in our DFT code, 4 runs (108 atoms): 21 to 45 s each on one H100."]}